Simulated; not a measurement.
{"formula": "MgAg", "space_group": "Pm-3m", "property": "relaxed structure and ground state", "method": {"name": "r²SCAN+D3", "program": "dft", "in_general": "The crystal is relaxed with density functional theory in a plane-wave PAW code, using r²SCAN+D3, with spin. That is r²SCAN, a meta-GGA functional, with the D3(BJ) correction for dispersion forces. DFT starts from a learned potential's guess (PET-MAD or PET-OMat) where that lies near the starting structure, and from the starting structure too where the guess goes far. A few collinear magnetic orders are tried wherever a moment survives, and the relaxation keeps the starting symmetry unless such an order lowers it. All this is at 0 K, for perfectly ordered crystals, without zero-point energy, spin–orbit coupling or a Hubbard U. D3 adds an attraction between pairs of atoms, whose strength goes by their elements and their numbers of neighbours. It is used with Becke–Johnson damping and without its three-body term. D4 has one, but its pair terms differ too, since they depend on charges and have other fitted numbers. In the binding between layers, chains or molecules, that difference outweighed the triples in about half of 38 crystals that we compared. For some elements the pairs' strength can change abruptly with the number of neighbours, which put steps of up to 75 meV per atom in the energies of their measured crystals as we scaled the cells. Such steps turned up with Cr, Mn, Fe, Co, Ni, Ge, Mo, Tc, Ru, Pd, In, Sn, W, Re, Tl and Pb, though seldom with some of them."}, "values": {"volume_Å3_per_atom": 17.54, "density_g_per_cm3": 6.26, "formation_energy_eV_per_atom": -0.22, "band_gap_eV": 0.0, "magnetic_order": "none"}, "structure": {"cell": {"a": 3.274}, "sites": [["Mg", "1a", 0, 0, 0], ["Ag", "1b", 0.5, 0.5, 0.5]], "relaxed_in": "r²SCAN+D3", "starting_structure": "a measured one from the Crystallography Open Database", "before_relaxation": {"space_group": "Pm-3m", "cell": {"a": 3.311}, "sites": [["Mg", "1a", 0, 0, 0], ["Ag", "1b", 0.5, 0.5, 0.5]]}}, "measured": ["Measured at an unlisted temperature: a = 3.311 Å (Matsuo et al., Scripta Metallurgica, 1978; COD 1509456). The relaxed volume is 3.3% smaller."], "notes_on_the_results": {"notes": ["Relaxed MgAg: space group Pm-3m, 2 atoms in the primitive cell, 17.54 Å³ per atom, 6.26 g/cm³", "Neighbours: Mg has 8 Ag at 2.84 Å and 6 Mg at 3.27 Å. Ag has 8 Mg at 2.84 Å and 6 Ag at 3.27 Å.", "Formation energy: −0.220 eV per atom, from hcp Mg (space group P6_3/mmc) and fcc Ag (space group Fm-3m).", "Magnetism: no moments. No lower state came from starting with parallel spins.", "Band gap (r²SCAN+D3): none, so it is a metal. The density of states at the Fermi level, averaged over about 0.1 eV, is 0.27 per eV per atom."]}, "run_times": {"this_calculation": ["The learned potential PET-MAD, first guess at the structure, which DFT may not use (2 atoms): 14 s on 4 vCPUs (Intel Xeon).", "r²SCAN+D3 single point, 4 runs (2 atoms): from 2 s (1,458 k-points, light settings) to 4 s (1,458 k-points, spin-polarised, light settings) on 4 vCPUs, summing to 12 s.", "r²SCAN+D3 relaxation, 2 runs (2 atoms): 9 s (5,488 k-points, 4 steps) and 14 s (2,916 k-points, 5 steps) on 4 vCPUs.", "r²SCAN+D3 single point with band energies (2 atoms, 1,372 k-points, bands at 204 k-points): 3 s on 4 vCPUs (AMD EPYC).", "s-dftd3, D3 dispersion energies at several volumes (2 atoms): 1 s on 4 vCPUs (Intel Xeon).", "Together these used 3.5 vCPU-minutes."]}}